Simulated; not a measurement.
{"formula": "Rh2Pt3", "space_group": "I4/mmm", "property": "magnetocrystalline anisotropy and orbital moments", "method": {"name": "r²SCAN with spin–orbit coupling, in the projected form, by second variation, summed by tetrahedra", "program": "dft", "known_error": "On 20 ferromagnetic metals in our tests, given their measured structures and orders, it had the measured easy direction for 16 and the anisotropy constant within a factor of two for 10, but another order can reverse its sign. r²SCAN has no unique form for spins that can tilt. On 60 random magnets with small cells, in the DFT code but with smearing, older PAW data and coarser k-meshes, the spin–orbit part in its multicollinear form, which we trust less, differed from the projected form's by a median of 21%, and had the other sign for 6. In the projected form, second variation came within 10% of self-consistent runs for 56 of the 58 of those that had both."}, "notes": ["With so heavy an element, second variation can be a third off a self-consistent result.", "The anisotropy is for 0 K, and includes the dipolar energy. We haven't tested the orbital moments against measurements.", "An element's sites are numbered as they come in the structure.", "The remaining notes are on the crystal's structure and ground state.", "The magnetic orders were compared without spin–orbit coupling, which is strong on Rh, and can change which is lowest.", "r²SCAN can give a metal moments that are too large, or that the real one lacks, and can choose the wrong order."], "structure": {"cell": {"a": 2.744, "c": 19.56}, "sites": [["Rh", "4e", 0, 0, 0.4009], ["Pt", "2a", 0, 0, 0], ["Pt", "4e", 0, 0, 0.1976]], "relaxed_in": "r²SCAN", "starting_structure": "a calculated one from the Alexandria database"}, "values": {"anisotropy_constant_MJ_per_m3": 2.61, "anisotropy_energy_meV_per_magnetic_atom": 0.6, "easy_axis": "c", "direction_is_clear_of_the_k_point_error": true, "orbital_moments_μB": {"spins along c": {"Rh": 0.024, "Pt2": 0.037}, "spins along a": {"Rh": 0.03, "Pt2": 0.05}}}, "ground_state": {"method": "r²SCAN", "program": "dft", "energy_above_hull_meV_per_atom": 4, "magnetic_order": "antiferromagnetic"}, "notes_on_the_results": {"notes": ["In the calculated order, spins are parallel out to 2.74 Å, and opposed in 1/5 of the Rh–Rh pairs at 3.88 Å and in all at 4.75 Å. The real crystal's pattern can be another.", "Spin–orbit coupling is added to the collinear state by second variation. In r²SCAN the spin moments within atomic spheres are Rh ±0.70, Pt2 ±0.19 μB.", "The easy axis is c. Spins at right angles to it, along a, cost 0.60 meV per magnetic atom more, so K = 2.61 MJ/m³, to within about 0.33 from the k-points and how they are summed.", "In meV per magnetic atom, the energy along a less that along c is made of +0.60 from spin–orbit coupling in second variation with smearing, +0.01 from removing the smearing and −0.01 from the dipolar fields between the atoms (without a sample's shape). Half the change in each element's spin–orbit energy is Rh +0.03, Pt +0.46. That splits what two elements cause together equally between them, and would add up to the first part if second order were exact.", "Orbital moments are means over a site's atoms, projected on orthogonalised (Löwdin) atomic orbitals, in second variation, and positive where parallel to the atom's spin.", "The dipolar part is summed over the spin density of the run without spin–orbit coupling. It leaves out each atom's field on itself, taking an atom to be all the points that lie nearest to it.", "In its projected form, r²SCAN sees the spin density only along the direction that is being tested, so a tilt of the spins away from that direction has no exchange field.", "The finest k-mesh has 18,225 points. The directions' energies are summed on it by tetrahedra, which have no smearing but converge more slowly with the k-mesh. The density, the spin and orbital moments and the elements' shares have a Gaussian smearing of 0.1 eV. The PAW data and the cutoff, of 627 eV, are the defaults of the DFT code."]}, "run_times": {"this_property": ["r²SCAN single point (5 atoms, 675 k-points, spin-polarised): 44 s on 4 vCPUs (Intel Xeon).", "NumPy and SciPy, dipolar sum over the spin density: 5 s on 4 vCPUs (Intel Xeon).", "r²SCAN single point with force-theorem magnetic anisotropy, continued from the converged state, 2 runs (5 atoms, 675 k-points, spin-polarised): 6.5 min (5,400-point k-mesh for the non-self-consistent bands) and 17 min (18,225-point k-mesh for the non-self-consistent bands) on 4 vCPUs (Intel Xeon).", "Together these used 96 vCPU-minutes."]}}